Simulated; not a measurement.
{"formula": "Ca3LaIr2", "space_group": "C2/m", "property": "orbital make-up of the electronic states", "method": {"name": "r²SCAN, with Löwdin's projections of the states", "program": "our DFT code", "known_error": "In our tests on 61 crystals, our DFT code and VASP agreed within 0.05 eV on a centre and 1 point on a share nine times in ten, but another choice of orbitals often changes a share by 10 to 60% of itself, and typically moves a centre by 0.1 eV, or by 0.3 for an early metal's d and 0.7 for a metal's p."}, "notes": ["Our DFT code projects the states on free atoms' orbitals, made orthogonal by Löwdin's method, and our own script averages over energy, so counts and shares are approximate.", "A shell's centre is the mean energy of the middle 80% of its filled states, over all its element's atoms, and its marks are the means around their 10% and 90% points. Its count includes its share of the bonds, so a formally empty shell has one too.", "Energies are from the Fermi level, and states are counted down to −12 eV, or −17 for La 5d. A shell may have gaps between its marks, so its centre is a mean and needn't be a level. Weight in a distant band can pull a mark far out, and the centre too.", "Densities of states are of both spins, and are converged to about 5%, except beside narrow peaks and in dips. Those at the Fermi level are averaged over about 0.1 eV, so beside a steep edge they take in its tail.", "The rest of the states lies in shells that aren't named, such as most elements' outer s, or in no orbital, as between the atoms. Most metals' empty p shells aren't projected on, so their neighbours' counts and shares take in part of that weight.", "The empty d shell of Ca is projected on for the shares, and not for the counts.", "The d shells of Ca and La are wide enough to take in part of the neighbours' states, so their weight in the filled states and at the Fermi level can be too high.", "The f shell of La is empty in the free atom, so its count is mixed in from other states, and its weight in the filled states and at the Fermi level depends much on the projection.", "These states are calculated without spin–orbit coupling, which would split Ir 5d."], "structure": {"cell": {"a": 19.922, "b": 4.148, "c": 8.268, "beta": 111.79}, "sites": [["Ca", "4i", 0.0251, 0, 0.3332], ["Ca", "4i", 0.3217, 0, 0.5622], ["Ca", "4i", 0.3993, 0, 0.9933], ["La", "4i", 0.1891, 0, 0.798], ["Ir", "4i", 0.203, 0, 0.2012], ["Ir", "4i", 0.4289, 0, 0.3815]], "relaxed_in": "r²SCAN", "starting_structure": "a calculated one from the Alexandria database"}, "values": {"filled_shells": {"La 5d": {"electrons_per_atom": 2.3, "centre_eV": -2.15, "lower_mark_eV": -3.5, "upper_mark_eV": -0.5}, "La 4f": {"electrons_per_atom": 0.2, "centre_eV": -1.61, "lower_mark_eV": -2.6, "upper_mark_eV": -0.4}, "Ir 5d": {"electrons_per_atom": 8.5, "centre_eV": -2.07, "lower_mark_eV": -2.8, "upper_mark_eV": -1.1}}, "states_at_the_fermi_level_per_eV_per_atom": 0.52, "mean_states_per_eV_per_atom_in_ranges_from_the_fermi_level": {"−1.5 to 0 eV": 0.68, "−0.3 to 0 eV": 0.46, "0 to 0.3 eV": 0.54, "0 to 1.5 eV": 0.74}, "shares_at_the_fermi_level_percent": {"Ca 3d": 31, "Ir 5d": 18, "La 5d": 17, "La 4f": 2, "the rest": 33}, "states_at_the_fermi_level_per_eV_per_atom_of_its_element": {"Ca 3d": 0.32, "La 5d": 0.52, "La 4f": 0.059, "Ir 5d": 0.29}}, "ground_state": {"method": "r²SCAN", "program": "our DFT code", "energy_above_hull_meV_per_atom": 31, "magnetic_order": "none"}, "notes_on_the_results": {"notes": ["Within 1.5 eV of the Fermi level the density of states, per eV and atom and averaged over about 0.1 eV, is highest (1.19) at the upper end of that range. Within 1.5 eV of the Fermi level it is lowest (0.39) at −0.35 eV."]}, "run_times": {"this_property": ["Our DFT code, r²SCAN single point with density of states, 2 runs (12 atoms, 405 k-points, 2,304-point k-mesh for the density of states): 1.9 to 2.2 min each on 16 vCPUs (AMD EPYC).", "Of these, the runs added for the analysis of the shells (methods run: r²SCAN) used 35 vCPU-minutes.", "Of these, the runs added for the analysis of the Fermi level (methods run: r²SCAN) used 30 vCPU-minutes.", "A calculation may also rest on runs that weren't added for it."]}}